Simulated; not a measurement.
{"formula": "Ca3AlN3", "space_group": "P2_1/c", "property": "self-trapping of a carrier as a small polaron", "of": {"carrier": "electron"}, "method": {"name": "r²SCAN supercell at one k-point, searched from several distortions in PBEsol, with the carrier's self-interaction avoided by taking its energy from an orbital of the distorted, neutral cell and its forces from a run with a twentieth of it, and corrected for the cell's size", "program": "VASP 6.6.1, with our DFT code for the permittivities, and pydefect 0.10.1 for the correction", "known_error": "In 34 cases in oxides and halides, of which only three were free holes, it agreed with measurement on whether a carrier traps itself."}, "notes": ["The remaining notes are on the crystal's structure and ground state.", "The gap in r²SCAN is typically 20 to 30% too narrow, by our tests."], "caution": "Some of these results are doubtful; see the notes after them.", "values": {"trapping_energy_eV": null}, "structure": {"cell": {"a": 6.854, "b": 6.099, "c": 9.761, "beta": 93.83}, "sites": [["Ca", "4e", 0.076, 0.1419, 0.1495], ["Ca", "4e", 0.3529, 0.7175, 0.8047], ["Ca", "4e", 0.3729, 0.2069, 0.9238], ["Al", "4e", 0.1601, 0.5904, 0.0601], ["N", "4e", 0.1033, 0.0389, 0.3823], ["N", "4e", 0.2585, 0.6242, 0.5288], ["N", "4e", 0.3397, 0.0685, 0.6762]], "relaxed_in": "r²SCAN", "starting_structure": "a calculated one from the Materials Project"}, "ground_state": {"method": "r²SCAN", "program": "our DFT code", "energy_above_hull_meV_per_atom": 0, "magnetic_order": "none"}, "notes_on_the_results": {"notes": ["The supercell has 112 atoms, and its images lie 12.2 Å apart. In that cell, at one mean-value k-point, away from Γ, VASP relaxed four starting distortions with PBEsol, and then with r²SCAN the three lowest that stayed localised. In r²SCAN, at that k-point, the undistorted cell's lowest empty orbital is 92% on Ca and 6% on N, counting only what lies within spheres about the atoms, which would miss much of it if it is s-like. The electron's level is the energy of the lowest empty orbital of the distorted, neutral cell.", "The numbers below aren't settled, and the electron may not be trapped at all, since it is spread over many atoms, and bound only by the correction for the cell's size.", "A localised electron gains only 0.01 eV over a free one at the conduction-band bottom, which is too little to tell whether it traps itself. Its level lies 0.53 eV below that edge, and the distortion costs 0.52 eV of that. But little of this electron lies on any one atom. Beside defects, such electrons came out up to 1 eV deeper than in HSE06, so it may really be free.", "13% of its orbital is on one Ca, with 39% in all on four more Ca nearby. The first Ca's 5 bonds to N, of 2.29 to 2.78 Å, change by between −0.01 and +0.08 Å.", "These energies already include pydefect's correction for the cell's small size, mostly for the ions' polarisation beyond it. It lowers the electron's energy by 0.21 eV and deepens its level by 0.42 eV, but those parts depend on the supercell, and only the totals belong to the crystal. The correction uses a high-frequency permittivity of 5.2 to 5.4 by axis, and a static permittivity of 15 to 22 by axis.", "Other starting structures left the electron on and around one Ca (one with 5 N neighbours) but with another distortion, 0.03 eV higher (too little to tell which is truly lower).", "Hopping barrier: not settled, since at a hop's midpoint the carrier spreads too far for this cell to show whether it is still bound."]}, "run_times": {"this_property": ["Our DFT code, r²SCAN single point (28 atoms, 24 k-points): 16 s on 4 vCPUs (AMD EPYC).", "Our DFT code, r²SCAN DFPT Γ-point phonons, permittivity and Born charges with their ground state (28 atoms, 24 k-points, further k-points of its own for the field's response): 81 s on 16 vCPUs (AMD EPYC).", "pydefect, finite-size charge corrections, 7 runs: 3 to 6 s each on 4 vCPUs (AMD EPYC), summing to 36 s."]}}